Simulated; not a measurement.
{"film": "amorphous InGaZnO₄", "defect": "one H in an oxygen vacancy", "method": "Plane-wave PAW DFT in VASP 6.6.1, with the potentials In_d, Ga_d_GW, Zn, O and H, at 450 eV, in a periodic amorphous cell of about 72 metal atoms, made self-consistent at the one k-point (¼, ¼, ¼). Each run begins with a rough one in PBEsol, which in a charged cell gives a BRMIX warning, as it starts from neutral atoms. Every run is a single point at a structure that r²SCAN relaxed in our DFT code, in a cell that a learned potential had quenched. A defect's structure is a minimum from a search about one site. It needn't be the lowest there, nor its charge the stable one. The cell has one defect for about 100 O, and a uniform background cancels any charge. Its O are matched to the perfect film's by the least movement, which also names any vacant site, and a distance from the defect is from the nearest of that site and its H. r²SCAN and LAK are meta-GGAs, and HSE06 is a screened hybrid. A hyperfine coupling, as ESR or ENDOR sees it, is between the cell's one unpaired electron and a nucleus, with the atoms at rest, scalar relativity and no spin–orbit coupling. It has an isotropic (Fermi contact) part and a dipolar one, and its principal values include both. The core's polarisation is included for O, and left out for the metals. The nuclear g-factors are 5.586 for ¹H, −0.758 for ¹⁷O, 1.231 for ¹¹⁵In, 1.344 for ⁶⁹Ga and 0.350 for ⁶⁷Zn, from PySCF's table. An atom's spin is that within its own sphere, so the atoms' spins add up to less than one, and H's small sphere holds only about 37% of a neutral H atom's. The spread is the share of the atoms over which the spin lies, by the participation ratio of their spins' sizes. The pattern's standard deviation is that in field of all the ESR lines together, resolved splittings included, from the couplings of all the cell's In, Ga and H, taken as those isotopes, over all directions, at a g of 2 and in a much greater field. It isn't one line's width, and where one nucleus gives most of it, ESR may see separate lines. In, Ga and Zn count as bonded to O within 2.65, 2.35 and 2.5 Å, and to H within 2.45, 2.2 and 2.25, and H to O within 1.3. Sites with no such form, which can be most of them, give no value. Two sites that lead to one form count once, and a quantity is over those that have it in all its methods.", "film's_making": "The film is modelled by 8 cubic, periodic and stoichiometric cells of 168 atoms, with no surface and no hydrogen of their own. A learned potential cooled each from a melt, at 10 K/ps from 1,900 to 700 K, at no pressure. r²SCAN relaxed the cells to zero pressure, though a cube keeps a shear stress of about 1 GPa, and aged them: it put a vacancy (neutral, and +2) or a proton at each O, or a hydride beside each metal atom, relaxed, undid that and relaxed again, and kept any form that was over 0.04 eV lower with no O–O or metal–metal bond. A wider search can still find lower ones. A sputtered or ALD film isn't made so, and its structure may differ.", "known_errors": "Such a form is almost never the stable one, and many sites have none. Of about 2,100, 99% lay over the mean of the two neighbouring charges in HSE06, and a neutral H atom by 1.7 to 3.2 eV. In eight small radicals in r²SCAN, each element's largest principal values were on average within 3% of those of PySCF with all electrons. In another, whose spin lies in a p orbital of O, r²SCAN's isotropic part there was 50% too large, and HSE06's 4%. At a Zn with spin in its d shell, the core's term that is left out can exceed the isotropic coupling. In six defects' cells in r²SCAN, four k-points moved the largest isotropic coupling by at most 3%, though in three the gap closed, so a larger cell, which wasn't tried, might not hold the electron so. LAK's and HSE06's values are at r²SCAN's structure, and would differ at their own. No second code has repeated a film.", "lab_check": "Against the largest principal values at ten nuclei, of interstitial Zn in ZnSe, H in CaF₂, muonium in MgO and the radicals ZnH, GaO and InO, HSE06's median miss was 5%, with eight within 30%, which passes our bars of 15% and three quarters. r²SCAN's was 5%, and LAK's 6%. But the only Ga and In among them, in GaO and InO, were 46 and 68% too small in HSE06, 30 and 44% in r²SCAN, and 10 and 12% in LAK. We found no measured coupling of a vacancy, or in a film.", "summary_of": "Hyperfine couplings", "density_g/cm³": 5.84, "cells": 8, "the standard deviation of the whole ESR pattern at charge 0 (with one electron trapped on metals), in mT": {"values": 34, "how_many_of_those_are_of_a_form_that": {"lies over another that a wider search found at its site": 13, "relaxes to another structure in HSE06": 4, "is shallow in r²SCAN, and may ionise in a larger cell": 24, "is a separate and much higher structure": 5, "relaxes to another structure in HSE06, and ionises": 1}, "mean": {"r²SCAN": 314.1, "LAK": 324.6, "HSE06": 339.9}, "standard_deviation": {"r²SCAN": 232.1, "LAK": 244.8, "HSE06": 252.9}, "least": {"r²SCAN": 9.8, "LAK": 8.9, "HSE06": 10.2}, "most": {"r²SCAN": 789.6, "LAK": 824.8, "HSE06": 818.8}}, "¹H's isotropic coupling at an H that isn't a hydroxyl's at charge 0 (with one electron trapped on metals), in MHz": {"values": 34, "how_many_of_those_are_of_a_form_that": {"lies over another that a wider search found at its site": 13, "relaxes to another structure in HSE06": 4, "is shallow in r²SCAN, and may ionise in a larger cell": 24, "is a separate and much higher structure": 5, "relaxes to another structure in HSE06, and ionises": 1}, "mean": {"r²SCAN": 78, "LAK": 72, "HSE06": 70}, "standard_deviation": {"r²SCAN": 77, "LAK": 74, "HSE06": 73}, "least": {"r²SCAN": 4, "LAK": 3, "HSE06": 3}, "mean_by_the_atom's_neighbours,_or_for_a_hydroxyl's_H_by_its_O's": {"Ga (4 values)": {"r²SCAN": 102, "LAK": 100, "HSE06": 95}, "GaZn (6 values)": {"r²SCAN": 80, "LAK": 77, "HSE06": 71}, "In2 (3 values)": {"r²SCAN": 81, "LAK": 72, "HSE06": 70}, "InGa (3 values)": {"r²SCAN": 80, "LAK": 70, "HSE06": 68}, "InZn (6 values)": {"r²SCAN": 60, "LAK": 56, "HSE06": 54}, "Zn2 (6 values)": {"r²SCAN": 66, "LAK": 63, "HSE06": 58}}}, "¹¹⁵In's isotropic coupling at the metal with the most spin at charge 0 (with one electron trapped on metals), in MHz": {"values": 21, "how_many_of_those_are_of_a_form_that": {"is shallow in r²SCAN, and may ionise in a larger cell": 16, "lies over another that a wider search found at its site": 8, "is a separate and much higher structure": 3, "relaxes to another structure in HSE06": 3, "relaxes to another structure in HSE06, and ionises": 1}, "mean": {"r²SCAN": 4369, "LAK": 4527, "HSE06": 4753}, "standard_deviation": {"r²SCAN": 1820, "LAK": 1970, "HSE06": 1964}, "least": {"r²SCAN": 1331, "LAK": 1299, "HSE06": 1437}, "most": {"r²SCAN": 7693, "LAK": 8037, "HSE06": 7978}, "mean_by_the_atom's_neighbours,_or_for_a_hydroxyl's_H_by_its_O's": {"3 O and 1 H (3 values)": {"r²SCAN": 4615, "LAK": 4860, "HSE06": 5103}, "4 O (10 values)": {"r²SCAN": 4658, "LAK": 4820, "HSE06": 5054}, "5 O (4 values)": {"r²SCAN": 2813, "LAK": 2817, "HSE06": 3042}}}, "⁶⁷Zn's isotropic coupling at the metal with the most spin at charge 0 (with one electron trapped on metals), in MHz": {"values": 4, "how_many_of_those_are_of_a_form_that": {"lies over another that a wider search found at its site": 3, "is a separate and much higher structure": 1, "is shallow in r²SCAN, and may ionise in a larger cell": 1}, "standard_deviation": {"r²SCAN": 124, "LAK": 134, "HSE06": 123}, "least": {"r²SCAN": 130, "LAK": 120, "HSE06": 129}, "most": {"r²SCAN": 391, "LAK": 403, "HSE06": 389}}, "⁶⁹Ga's isotropic coupling at the metal with the most spin at charge 0 (with one electron trapped on metals), in MHz": {"values": 9, "how_many_of_those_are_of_a_form_that": {"lies over another that a wider search found at its site": 2, "relaxes to another structure in HSE06": 1, "is shallow in r²SCAN, and may ionise in a larger cell": 7, "is a separate and much higher structure": 1}, "mean": {"r²SCAN": 2448, "LAK": 2609, "HSE06": 2558}, "standard_deviation": {"r²SCAN": 797, "LAK": 882, "HSE06": 848}, "least": {"r²SCAN": 865, "LAK": 895, "HSE06": 932}, "most": {"r²SCAN": 3436, "LAK": 3748, "HSE06": 3691}}}